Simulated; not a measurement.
{"formula": "Y2Ag3SnSe6", "space_group": "C2/m", "property": "electric field gradients and quadrupole couplings", "method": {"name": "r²SCAN", "program": "dft", "known_error": "In our tests on 74 crystals, 83 quadrupole couplings of various elements lay typically 10% from the measured ones, and within 25% four times in five, though small ones can be far off."}, "notes": ["The gradients are for atoms at rest. Vzz is the tensor's principal value of largest size. A site's number counts its element's sites in the structure's order.", "Spin–orbit coupling is left out, which can move the gradients at and beside Sn. In our tests it moved some heavy elements' by next to nothing, and Bi's in Bi₂Se₃ by over half."], "caution": "Some of these results are doubtful; see the notes after them.", "structure": {"cell": {"a": 17.942, "b": 4.091, "c": 7.96, "beta": 100.83}, "sites": [["Ag", "2a", 0, 0, 0], ["Ag", "4i", 0.3262, 0, 0.6657], ["Y", "4i", 0.334, 0, 0.1665], ["Sn", "2c", 0, 0, 0.5], ["Se", "4i", 0.1627, 0, 0.5796], ["Se", "4i", 0.1706, 0, 0.0862], ["Se", "4i", 0.4992, 0, 0.2438]], "relaxed_in": "r²SCAN", "starting_structure": "a calculated one from the Alexandria database"}, "values": {"sites": {"Ag1": {"Vzz_1e21_V_per_m2": 0.76, "asymmetry": 0.37, "Vzz_axis": "at 68° to its shortest bond (to Se)"}, "Ag2": {"Vzz_1e21_V_per_m2": 3.39, "asymmetry": 0.06, "Vzz_axis": "towards a neighbouring Se"}, "Y": {"Vzz_1e21_V_per_m2": 1.65, "asymmetry": 0.08}, "Sn": {"Vzz_1e21_V_per_m2": 0.94, "asymmetry": 0.19}, "Se1": {"Vzz_1e21_V_per_m2": 12.8, "asymmetry": 0.13}, "Se2": {"Vzz_1e21_V_per_m2": -2.01, "asymmetry": 0.16}, "Se3": {"Vzz_1e21_V_per_m2": -18.8, "asymmetry": 0.01}}}, "ground_state": {"method": "r²SCAN", "program": "dft", "energy_above_hull_meV_per_atom": 47, "magnetic_order": "none"}, "notes_on_the_results": {"notes": ["By Löwdin's projections, Ag1's d orbitals hold 9.88 electrons, and dxy + dx²−y² − (dxz + dyz)/2 − dz² is −0.03, with z along the axis of Vzz; Ag2's d orbitals hold 9.92 electrons, and dxy + dx²−y² − (dxz + dyz)/2 − dz² is +0.01, with z along the axis of Vzz. These counts move charge from anions to cations, so they compare only between sites with like neighbours, and to about 0.03 electron. A positive imbalance makes Vzz more positive, but uneven p orbitals, which aren't counted, often outweigh it.", "At Y, Sn, Se1, Se2 and Se3, a coarser mesh of k-points may change the gradient by up to a quarter, or by 0.04 × 10²¹ V/m² where it is small.", "The remaining notes are on the crystal's structure and ground state.", "The crystal's relaxation moved far from the starting structure.", "The ground state's Fermi level lies about 0.8 eV below a gap of about 0.8 eV, with 1 hole between them for every 12 atoms."]}, "run_times": {"this_property": ["r²SCAN single point with electric field gradients, 2 runs (12 atoms): 25 s (756 k-points) and 28 s (360 k-points) on 16 vCPUs.", "r²SCAN single point (12 atoms, 360 k-points): 15 s on 16 vCPUs (AMD EPYC).", "Together these used 18 vCPU-minutes."]}}